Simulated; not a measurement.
{"subject": "Diffusion of one Mo adatom at a close-packed step of Cu(100)", "series": ["Adatoms at a close-packed step of Cu(100), in which the adatom changes", "Mo adatoms at a close-packed step of metals' fcc (100) faces, in which the substrate's metal changes"], "substrate": "The cell has Cu₈₀ and one adatom, in 10.07 × 11.54 Å at 84°, and is 22.9 Å high. It was cut from the fcc crystal (a = 3.561 Å in r²SCAN+rVV10), with close-packed rows along x, and its lowest 40 atoms are held. The slab is the vicinal (9 1 1) face, whose straight steps have no kinks and lie only four or five rows apart. The clean slab was relaxed in each semilocal method, also from one random shake, which found nothing lower by over 0.02 eV. No other reconstruction was tried, whatever the real face does.", "method": {"r²SCAN+rVV10": "Plane-wave PAW in the DFT code, with a cutoff of 450 eV (the middle of a smooth one), 3 × 3 k-points centred on Γ, Gaussian smearing of 0.15 eV extrapolated to zero, and a dipole correction. Spin is collinear, with a free moment. Each site and saddle is converged to 0.03 eV/Å on DFT's own forces, and each saddle's DFT curvature along its path is negative or nearly zero, unless a doubt says otherwise. Forces had an SCF tolerance of 1e-6 eV an atom, which is looser than the default. Each energy had the default, and the program's search for lower electronic states.", "PBEsol": "Converged in the same way at its own lattice constant (+0.1%), with a cutoff of 420 eV. Its points began at r²SCAN+rVV10's, and it had no search of its own for other sites or paths.", "RPBE": "Converged in the same way at its own lattice constant (+3.2%), with a cutoff of 420 eV. Its points began at r²SCAN+rVV10's, and it had no search of its own for other sites or paths.", "search": "The learned potential PET-MAD-S v1.6.0 and then PET-OMat-S v1.0.0, corrected to this case's 41 r²SCAN+rVV10 points, proposed the structures. From 21 unlike places it found 4 sites and traced 6 paths between sites, and 1 exchange with one surface atom, of which DFT followed the lowest if it came within about 0.6 eV of the hops. Every energy here is DFT's, but which sites a saddle joins, and the stability of each point in other directions, rest on that corrected potential.", "left_out": "The energies have no zero-point or thermal part, and no spin–orbit coupling. The cell is neutral, and the surface has no defects but those named."}, "known_errors": ["Against 5 measured barriers along steps, r²SCAN+rVV10's median error is 35% (0.27 eV), and against 10 measured Ehrlich–Schwoebel barriers it is 0.15 eV (120% of their mean size), with 0.68 eV the worst. PBEsol's are 39% and 136%, and RPBE's 30% and 98%. Always guessing the median measured value would err by 18% and 0.05 eV (44%), so both miss our marks. It was noticed afterwards that one measured descent probably counts from a trap at the step's brink. Counted so, r²SCAN+rVV10's median error falls to 0.10 eV (85%), which still misses. Real steps have kinks, at which descent can be easier. On flat faces, mostly of metals, r²SCAN+rVV10's barriers have a median error of 26% against 87 measurements, which misses our mark of 20%.", "Against 26 measured adsorption energies of metal atoms, nearly all on metals, r²SCAN+rVV10's median error is 26% (0.53 eV; always guessing the measured median gives 15%), and it binds too strongly in 21. That misses our mark of 10%.", "A harder search from other starts, begun on another potential, was made for 7 random cases of this sort (1 slower one had not ended, and may do worse). It changed none of 27 barriers by over 0.03 eV, and 1 more had a value in only one of the searches. Rearranged structures are only met by chance, and it met one over 0.1 eV below the usual search's lowest in none of those cases.", "In 4 random cases at steps, one more layer with a finer k-mesh and more vacuum changed barriers by a mean of 0.02 eV (4% of their mean size) and at most 0.05 eV, and adsorption energies by a mean of 0.01 eV (1% or less of their mean size) and at most 0.01 eV. It changed one case's Ehrlich–Schwoebel barriers by more, from +0.09 to -0.06 eV by a hop, and from -0.07 to -0.16 by exchange. Wider terraces weren't tried. "], "meanings": "An adsorption energy is from the clean slab and the free atom, and is negative where the atom binds. The terrace's hop runs along the step, between the first and second rows behind the edge's own. A barrier for descending counts from the lowest site at the brink, or from the terrace's if the brink has none. An Ehrlich–Schwoebel barrier is the descent's saddle less that of the terrace's hop. In an exchange the adatom takes the place of an atom of the edge, and pushes it out to the step's foot. Exchange on the terrace and along the foot isn't covered, though on some (100) faces it is the terrace's easier move.", "doubts": ["Some of these results are doubtful; see the notes after them."], "energies_eV": {"barrier for hopping on the terrace": {"r²SCAN+rVV10": 0.435, "PBEsol": 0.593, "RPBE": 0.455}, "barrier for hopping along the step's foot": {"r²SCAN+rVV10": 0.282, "PBEsol": 0.361, "RPBE": 0.283}, "barrier for descending by a hop": {"r²SCAN+rVV10": 0.81, "PBEsol": 1.068, "RPBE": 0.787}, "Ehrlich–Schwoebel barrier, by a hop": {"r²SCAN+rVV10": 0.456, "PBEsol": 0.553, "RPBE": 0.377}, "barrier for descending by exchange": {"r²SCAN+rVV10": 0.523, "PBEsol": 0.4, "RPBE": 0.406}, "Ehrlich–Schwoebel barrier, by exchange": {"r²SCAN+rVV10": 0.169, "PBEsol": -0.115, "RPBE": -0.003}, "energy at the step's foot, from the terrace": {"r²SCAN+rVV10": -0.639, "PBEsol": -0.726, "RPBE": -0.53}, "adsorption energy at the step's foot": {"r²SCAN+rVV10": -3.304, "PBEsol": -3.888, "RPBE": -2.718}, "adsorption energy in the rearranged structure": {"r²SCAN+rVV10": -3.58}}, "agreement_between_methods": ["The barrier for hopping along the step's foot spans 0.079 eV among these 3 methods, or 26% of their mean size.", "They disagree on the sign of the Ehrlich–Schwoebel barrier, by exchange.", "The adsorption energy at the step's foot spans 1.170 eV among these 3 methods, or 35% of their mean size.", "Of descent by a hop and descent by exchange, descent by exchange is lower in r²SCAN+rVV10, PBEsol and RPBE."], "rates_per_second": {"about": "At 25, 100, 250 and 400 °C, for crossing one copy of that saddle from the site that its barrier counts from, by transition-state theory with no tunnelling or recrossing. Every method takes r²SCAN+rVV10's prefactors, which treat the adatom alone, on a held slab, as a quantum harmonic oscillator. The prefactors haven't been checked against measurements, and an error of 0.1 eV in a barrier changes a rate 49-fold at 25 °C and 5.6-fold at 400 °C.", "hopping on the terrace": {"prefactor": "2.7e12, 2.7e12, 2.7e12, 2.6e12 (from vibrations of 2.5, 2.6 and 3.8 THz at the site, and 2.3 and 4.0 THz across the saddle)", "r²SCAN+rVV10": "1.2e5, 3.5e6, 1.7e8, 1.5e9", "PBEsol": "2.5e2, 2.6e4, 5.1e6, 9.6e7", "RPBE": "5.4e4, 1.9e6, 1.1e8, 1.0e9", "fastest_over_slowest": "4.7e2, 1.4e2, 33, 15"}, "hopping along the step's foot": {"prefactor": "2.5e12, 2.5e12, 2.5e12, 2.5e12 (from vibrations of 2.4, 3.5 and 3.9 THz at the site, and 3.2 and 4.1 THz across the saddle)", "r²SCAN+rVV10": "4.2e7, 3.8e8, 4.7e9, 1.9e10", "PBEsol": "2.0e6, 3.3e7, 8.2e8, 4.9e9", "RPBE": "4.1e7, 3.7e8, 4.6e9, 1.9e10", "fastest_over_slowest": "22, 12, 5.8, 3.9"}, "descending by a hop": {"prefactor": "3.4e12, 3.4e12, 3.4e12, 3.4e12 (from vibrations of 2.5, 2.6 and 3.9 THz at the site, and 2.0 and 3.7 THz across the saddle)", "r²SCAN+rVV10": "6.9e-2, 3.9e1, 5.3e4, 2.9e6", "PBEsol": "3.0e-6, 1.3e-2, 1.7e2, 3.4e4", "RPBE": "1.7e-1, 8.0e1, 8.9e4, 4.3e6", "fastest_over_slowest": "5.6e4, 6.2e3, 5.1e2, 1.3e2"}, "descending by exchange": {"prefactor": "2.7e12, 2.7e12, 2.7e12, 2.6e12 (assumed to be that for hopping on the terrace, so these rates may be tenfold off or more)", "r²SCAN+rVV10": "3.8e3, 2.3e5, 2.4e7, 3.2e8", "PBEsol": "4.6e5, 1.1e7, 3.7e8, 2.7e9", "RPBE": "3.7e5, 8.7e6, 3.3e8, 2.4e9", "fastest_over_slowest": "1.2e2, 46, 15, 8.3"}}, "sites_and_saddles_in_r²SCAN+rVV10": {"terrace site": {"nearest_neighbours_A": "1 Cu at 2.59, 1 Cu at 2.60, 2 Cu at 2.61", "distance_beyond_the_edge's_row_A": -3.76, "height_over_the_edge's_row_A": 1.95, "most_displaced_atom_of_the_slab": "Cu, by 0.04 Å", "adatom's_Bader_charge_e": 0.37, "adatom's_Hirshfeld_moment_muB": 4.01, "cell's_moment_muB": 4.32, "change_in_the_work_function_eV": -0.47, "atoms_around_the_adatom_A": "Mo 0.00 0.00 0.00; Cu -1.28 -0.95 -2.05; Cu 1.29 -0.95 -2.04; Cu -1.27 1.56 -1.66; Cu 1.29 1.56 -1.66; Cu 0.01 0.59 -3.59"}, "saddle on the terrace": {"energy_over_the_terrace_site_eV": 0.435, "nearest_neighbours_A": "1 Cu at 2.49, 1 Cu at 2.51", "distance_beyond_the_edge's_row_A": -3.76, "height_over_the_edge's_row_A": 2.11, "most_displaced_atom_of_the_slab": "Cu, by 0.10 Å", "adatom's_Bader_charge_e": 0.36, "adatom's_Hirshfeld_moment_muB": 4.36, "cell's_moment_muB": 4.6, "change_in_the_work_function_eV": -0.5, "adatom's_rough_share_of_the_motion_along_the_path": 0.96, "atoms_around_the_adatom_A": "Mo 0.00 0.00 0.00; Cu 0.00 -0.94 -2.31; Cu 0.00 1.63 -1.90; Cu -2.48 -0.90 -2.15; Cu 2.48 -0.90 -2.16; Cu 2.48 1.55 -1.78; Cu -2.48 1.55 -1.78; Cu 1.27 0.62 -3.77; Cu -1.28 0.62 -3.77"}, "site at the brink": {"energy_over_the_terrace_site_eV": 0.081, "nearest_neighbours_A": "2 Cu at 2.59, 1 Cu at 2.61, 1 Cu at 2.62", "distance_beyond_the_edge's_row_A": -1.25, "height_over_the_edge's_row_A": 1.92, "most_displaced_atom_of_the_slab": "Cu, by 0.04 Å", "adatom's_Bader_charge_e": 0.36, "adatom's_Hirshfeld_moment_muB": 4.03, "cell's_moment_muB": 4.41, "change_in_the_work_function_eV": -0.53, "atoms_around_the_adatom_A": "Mo 0.00 0.00 0.00; Cu -1.28 -0.97 -2.03; Cu 1.29 -0.97 -2.03; Cu -1.27 1.55 -1.68; Cu 1.28 1.54 -1.68; Cu 0.00 0.60 -3.57"}, "saddle of the descent by a hop": {"energy_over_the_terrace_site_eV": 0.892, "nearest_neighbours_A": "2 Cu at 2.54", "distance_beyond_the_edge's_row_A": 0.69, "height_over_the_edge's_row_A": 2.05, "most_displaced_atom_of_the_slab": "Cu, by 0.04 Å", "adatom's_Bader_charge_e": 0.31, "adatom's_Hirshfeld_moment_muB": 4.69, "cell's_moment_muB": 5.05, "change_in_the_work_function_eV": -0.59, "adatom's_rough_share_of_the_motion_along_the_path": 0.97, "atoms_around_the_adatom_A": "Mo 0.00 0.00 0.00; Cu -1.28 -0.36 -2.16; Cu 1.28 -0.37 -2.16; Cu 0.00 1.25 -3.51; Cu -1.26 -2.82 -2.45; Cu 1.26 -2.82 -2.45"}, "saddle of the descent by exchange": {"energy_over_the_terrace_site_eV": 0.604, "nearest_neighbours_A": "1 Cu at 2.43, 1 Cu at 2.46, 1 Cu at 2.61, 1 Cu at 2.73", "distance_beyond_the_edge's_row_A": -0.97, "height_over_the_edge's_row_A": 1.49, "most_displaced_atom_of_the_slab": "Cu, by 1.02 Å, with its neighbours 2 Cu at 2.33, 1 Mo at 2.46, 1 Cu at 2.57, 1 Cu at 2.67 Å", "adatom's_Bader_charge_e": 0.42, "adatom's_Hirshfeld_moment_muB": 3.63, "cell's_moment_muB": 4.23, "change_in_the_work_function_eV": -0.32, "adatom's_rough_share_of_the_motion_along_the_path": 0.4, "atoms_around_the_adatom_A": "Mo 0.00 0.00 0.00; Cu -0.70 -1.55 -1.73; Cu -0.62 2.16 -1.01; Cu 1.89 1.29 -1.26; Cu 1.84 -1.25 -1.58; Cu 0.59 0.25 -3.08; Cu -3.00 1.24 -1.26; Cu -1.85 0.25 -3.13; Cu -3.15 -1.26 -1.63; Cu 0.69 2.77 -2.83"}, "site at the step's foot": {"energy_over_the_terrace_site_eV": -0.639, "nearest_neighbours_A": "3 Cu at 2.61, 2 Cu at 2.63", "distance_beyond_the_edge's_row_A": 2.57, "height_over_the_edge's_row_A": 0.24, "most_displaced_atom_of_the_slab": "Cu, by 0.05 Å", "adatom's_Bader_charge_e": 0.43, "adatom's_Hirshfeld_moment_muB": 3.67, "cell's_moment_muB": 4.04, "change_in_the_work_function_eV": -0.28, "atoms_around_the_adatom_A": "Mo 0.00 0.00 0.00; Cu -1.29 -0.92 -2.07; Cu 0.00 -2.53 -0.62; Cu 1.29 -0.93 -2.07; Cu 1.28 1.56 -1.69; Cu -1.27 1.58 -1.69; Cu -2.50 -2.47 -0.61; Cu 2.50 -2.47 -0.61; Cu 0.00 0.57 -3.65"}, "saddle along the step's foot": {"energy_over_the_terrace_site_eV": -0.357, "nearest_neighbours_A": "1 Cu at 2.49, 1 Cu at 2.57, 2 Cu at 2.72", "distance_beyond_the_edge's_row_A": 2.42, "height_over_the_edge's_row_A": 0.42, "most_displaced_atom_of_the_slab": "Cu, by 0.18 Å", "adatom's_Bader_charge_e": 0.43, "adatom's_Hirshfeld_moment_muB": 3.88, "cell's_moment_muB": 4.22, "change_in_the_work_function_eV": -0.3, "adatom's_rough_share_of_the_motion_along_the_path": 0.92, "atoms_around_the_adatom_A": "Mo 0.00 0.00 0.00; Cu 0.00 -0.79 -2.36; Cu 0.00 1.74 -1.90; Cu 1.24 -2.30 -0.76; Cu -1.24 -2.30 -0.75; Cu 2.50 -0.71 -2.14; Cu -2.51 -0.71 -2.14; Cu 2.49 1.74 -1.83; Cu -2.49 1.74 -1.83; Cu 1.27 0.75 -3.81; Cu -1.28 0.75 -3.81"}, "rearranged structure": {"energy_over_the_terrace_site_eV": -0.914, "nearest_neighbours_A": "1 Cu at 2.60, 3 Cu at 2.61, 1 Cu at 2.67, 2 Cu at 2.68, 1 Cu at 2.69", "distance_beyond_the_edge's_row_A": -4.97, "height_over_the_edge's_row_A": 0.35, "most_displaced_atom_of_the_slab": "Cu, by 2.58 Å, with its neighbours 1 Cu at 2.42, 1 Cu at 2.47, 2 Cu at 2.49, 3 Cu at 2.52, 1 Cu at 2.55, 1 Mo at 2.60 Å", "adatom's_Bader_charge_e": 0.51, "adatom's_Hirshfeld_moment_muB": 2.89, "cell's_moment_muB": 3.63, "change_in_the_work_function_eV": -0.09, "atoms_around_the_adatom_A": "Mo 0.00 0.00 0.00; Cu -0.04 -2.52 -0.64; Cu 2.59 0.03 -0.28; Cu -0.01 2.61 0.11; Cu -2.60 0.03 -0.29; Cu 1.24 1.53 -1.80; Cu 1.24 -0.95 -2.18; Cu -1.26 1.54 -1.80; Cu -1.26 -0.95 -2.18; Cu 2.49 2.49 0.10; Cu 2.48 -2.43 -0.60; Cu -2.51 2.48 0.10; Cu -2.53 -2.43 -0.65; Cu -0.01 0.59 -3.77"}}, "clean_surface": {"work_function_eV": {"r²SCAN+rVV10": 4.56, "PBEsol": 4.6, "RPBE": 4.28}}, "free_atom": {"moment_muB": {"r²SCAN+rVV10": 6.0, "PBEsol": 6.0, "RPBE": 6.0}}, "notes_on_the_results": {"doubts": ["The search met a structure in which the atom has gone beneath the surface, or displaced or reacted with its atoms, and which is 0.28 eV lower in r²SCAN+rVV10. So any barriers are those of a metastable adatom, and the barrier to that structure, which wasn't calculated, may be lower."]}, "run_times": ["r²SCAN+rVV10 relaxation of a bulk metal in the DFT code (1 atoms): 8 s on 8 vCPUs (AMD EPYC).", "r²SCAN+rVV10 relaxation of a clean slab (80 atoms): 394 s on 16 vCPUs (AMD EPYC).", "search for sites and paths on the learned potential PET-MAD-S v1.6.0 (81 atoms): 452 s on 8 vCPUs (AMD EPYC).", "r²SCAN+rVV10 single points that steer the search in the DFT code, 9 runs (81 atoms): 191 to 550 s each on 16 vCPUs (AMD EPYC, Intel Xeon).", "search for sites and paths on the learned potential PET-OMat-S v1.0.0, corrected to the DFT points so far, 3 runs (81 atoms): 224 to 335 s each on 8 vCPUs (AMD EPYC).", "r²SCAN+rVV10 points that settle a minimum, and its search for lower states, in the DFT code, 4 runs (81 atoms): 598 to 1,330 s each on 16 vCPUs (AMD EPYC, Intel Xeon).", "r²SCAN+rVV10 points that settle a saddle, and its search for lower states, in the DFT code, 4 runs (81 atoms): 525 to 3,058 s each on 16 vCPUs (AMD EPYC, Intel Xeon).", "r²SCAN+rVV10 single point of a clean slab, with the search for lower states, in the DFT code (80 atoms): 399 s on 16 vCPUs (AMD EPYC).", "r²SCAN+rVV10 states of a free atom in the DFT code (1 atoms): 25 s on 8 vCPUs (AMD EPYC).", "r²SCAN+rVV10 single points for the adatom's vibrations in the DFT code, 6 runs (81 atoms): 498 to 978 s each on 16 vCPUs (AMD EPYC, Intel Xeon).", "PBEsol relaxation of a bulk metal in the DFT code (1 atoms): 7 s on 8 vCPUs (AMD EPYC).", "PBEsol relaxation of a clean slab, 2 runs (80 atoms): 33 to 232 s each on 16 vCPUs (AMD EPYC).", "PBEsol single point of a clean slab, with the search for lower states, in the DFT code (80 atoms): 256 s on 16 vCPUs (AMD EPYC).", "PBEsol states of a free atom in the DFT code (1 atoms): 10 s on 8 vCPUs (AMD EPYC).", "PBEsol points that settle a minimum, and its search for lower states, in the DFT code, 3 runs (81 atoms): 406 to 561 s each on 16 vCPUs (Intel Xeon).", "PBEsol points that settle a saddle, and its search for lower states, in the DFT code, 4 runs (81 atoms): 422 to 763 s each on 16 vCPUs (AMD EPYC, Intel Xeon).", "RPBE relaxation of a bulk metal in the DFT code (1 atoms): 6 s on 8 vCPUs (AMD EPYC).", "RPBE relaxation of a clean slab, 2 runs (80 atoms): 34 to 230 s each on 16 vCPUs (AMD EPYC).", "RPBE single point of a clean slab, with the search for lower states, in the DFT code (80 atoms): 323 s on 16 vCPUs (AMD EPYC).", "RPBE states of a free atom in the DFT code (1 atoms): 9 s on 8 vCPUs (AMD EPYC).", "RPBE points that settle a minimum, and its search for lower states, in the DFT code, 3 runs (81 atoms): 566 to 696 s each on 16 vCPUs (AMD EPYC, Intel Xeon).", "RPBE points that settle a saddle, and its search for lower states, in the DFT code, 4 runs (81 atoms): 317 to 442 s each on 16 vCPUs (AMD EPYC)."]}